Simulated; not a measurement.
{"compound": "Nb(C5H15N2Si)2(NtBu)(NMe2)", "formula": "C16H45N6NbSi2", "g_per_mol": 470.7, "ligands_with_charges_guessed_from_their_bond_lengths": {"C5H15N2Si": "CN(C)[N-][Si](C)(C)C, bound by 2 N in the start", "NtBu": "CC(C)(C)[N-2], bound by 1 N in the start", "NMe2": "C[N-]C, bound by 1 N in the start"}, "crystal": "This packing is hypothetical. The start is the measured structure of Ta(C5H15N2Si)2(NtBu)(NMe2) (at 173 K, Gaess et al., 2007, doi:10.1021/ic062435e; COD 4333213), with its Ta replaced by Nb. A real crystal of the compound, if there is one, may pack or join in another way, which would probably make it less volatile. As it's used here, it's in P2_1/c and is made of molecules, with 4 C16H45N6NbSi2 in a primitive cell.", "method": "Plane-wave PAW DFT in VASP 6.6.1, at 520 eV, without spin–orbit coupling. rev-vdW-DF2 relaxed the crystal, with its cell and in its starting symmetry unless a mode at Γ proved clearly unstable, and the free molecule. r²SCAN-D4, r²SCAN+rVV10 and, in all but the dearest crystals, PBE0-D4 are single points on those structures. The compound is taken to stay this crystal and to evaporate whole: melting, other crystal forms, the loss of a ligand and decomposition weren't calculated, so a value doesn't show that it can be sublimed. Each molecule is in a cube that keeps it over 9 Å from its images, with a dipole correction. The crystal's k-mesh is 2×1×1 for its energies, in a primitive cell of 10.1×15.9×16.4 Å, and repeats over at least 10.5 Å for its relaxation. PBE0's exact exchange is cut off at 7 Å in both phases. No larger or smaller molecule was tried in the vapour. Its vibrations weren't calculated, so it has no vapour pressure, and the crystal's stability is untested.", "known_errors": ["In a check against measurements, rev-vdW-DF2 met our marks for enthalpies and temperatures, but missed our mark for changes between like compounds. They're mostly halides, carbonyls, cyclopentadienyls and β-diketonates, with no amide or alkoxide. Some vibrations, single points and gases' shapes were redone after its first scores.", "On 69 measured crystals the enthalpy's mean error was 13% in rev-vdW-DF2, 13% in r²SCAN-D4, 19% in r²SCAN+rVV10 and 11% in PBE0-D4, with biases of +8%, +3%, +17% and +3%. Part of that is the measurements', as two of one compound differ by 13% on average, in the 39 that have several. In rev-vdW-DF2 the change between 92 like pairs was off by 14 kJ/mol (81% of its mean size), with the right sign in 40 of the 53 changes of 10 kJ/mol or more.", "On 29, the kelvins at which a measured pressure is reached were off by 8%, 12%, 8% and 12%, in that order of methods, and the pressures by a mean 1.0, 1.6, 1.0 and 1.7 powers of ten. For the 16 metal-organics, hypothetical packings included, log10 of the calculated pressure over the measured one averaged +1.2, +1.9, +0.1 and +2.4, and 9 M(acac)3's entropies of sublimation were 12 to 20% too high, which r²SCAN+rVV10's high enthalpies offset.", "Hypothetical packings were off by 24% in 25 enthalpies and 15% in 6 temperatures, in rev-vdW-DF2. The worst temperature, ZrBr4's, was off by -44%.", "A second DFT program, our DFT code, repeated 44 early crystals' static energies on the same structures. It differed by a mean 1.5% in r²SCAN+rVV10, but was always lower in rev-vdW-DF2: by 4 to 7% for compounds with carbon, and by up to 18% for halides.", "In small crystals, 680 eV (six tested) or finer grids (five) moved the static energies by 0.6% at most. Another 3 Å on the least vacuum and the mesh's least repeat (eleven) moved them by up to 0.3%, or 2% in SbI3. A larger cell for the vibrations moved six crystals' entropies by up to 1.6%, and their lowest optical modes by up to 7%, but in 39 whose first cell had forces of over 0.04 eV/Å it moved the entropy by up to 6%, and in 17 of those a low mode by 10 to 58%. ", "For a random 30 early molecules of over 35 atoms, a longer search of the gas's shapes, from another seed, gained at most 0.6 kJ/mol (0.3% of the static energy). "], "spin": {"net_unpaired_electrons": "0", "about": "No other spin of the crystal's own molecule was calculated."}, "sublimation": [{"change": "Nb(C5H15N2Si)2(NtBu)(NMe2), crystal → Nb(C5H15N2Si)2(NtBu)(NMe2), gas", "static_energy_kJ_per_mol": {"rev-vdW-DF2": 127.4, "r²SCAN-D4": 111.9, "r²SCAN+rVV10": 130.5, "PBE0-D4": 107.0, "range": "23.5 kJ/mol, 20% of their mean size"}, "enthalpy_at_298_K_kJ_per_mol_guessed_as_2RT_less": {"rev-vdW-DF2": 122.5, "r²SCAN-D4": 106.9, "r²SCAN+rVV10": 125.6, "PBE0-D4": 102.1, "range": "23.5 kJ/mol, 21% of their mean size"}}], "parts_of_the_first_static_energy_kJ_per_mol": {"parting_the_rigid_molecules_in_rev-vdW-DF2": 132.2, "their_relaxing_in_the_gas_in_rev-vdW-DF2": -4.8, "the_D4_term_of_r²SCAN-D4": 80.6, "the_D4_term_of_PBE0-D4": 124.9}, "in_rev-vdW-DF2": {"mean_bonds_Å": {"relaxed_crystal": {"Nb–N": 2.105}, "gas": {"Nb–N": 2.108}}, "crystal": {"density_g_per_cm3": 1.213, "short_contacts_between_molecules_Å": {"C···H": 2.66, "H···H": 2.24, "C···C": 3.63}, "space_group": "P2_1/c", "hall_symbol": "-P 2ybc", "cell_Å_and_degrees": [10.134, 15.861, 17.336, 90.0, 112.295, 90.0], "fractional_sites": "Nb 0.8182 0.3920 0.6766; Si 0.5756 0.2203 0.6325; Si 0.1399 0.3249 0.8430; N 0.7483 0.4329 0.7502; N 0.7377 0.4793 0.5827; N 0.7187 0.2819 0.6322; N 0.0267 0.3592 0.7450; N 0.7902 0.2831 0.5747; N 0.0478 0.4264 0.6956; C 0.8017 0.4933 0.5220; C 0.6468 0.5502 0.5828; C 0.7467 0.4217 0.8905; C 0.5304 0.4697 0.7697; C 0.7500 0.5625 0.8246; C 0.6948 0.4710 0.8078; C 0.6945 0.2938 0.4871; C 0.8901 0.2125 0.5870; C 0.1267 0.4008 0.6438; C 0.1049 0.5054 0.7403; C 0.5613 0.1185 0.5735; C 0.6110 0.1992 0.7453; C 0.4022 0.2799 0.5864; C 0.3150 0.2876 0.8407; C 0.1787 0.4069 0.9279; C 0.0373 0.2361 0.8657; H 0.8663 0.4389 0.5179; H 0.7182 0.5037 0.4588; H 0.8718 0.5502 0.5366; H 0.7091 0.6095 0.6039; H 0.5667 0.5624 0.5191; H 0.5896 0.5377 0.6242; H 0.7088 0.3561 0.8795; H 0.7069 0.4506 0.9354; H 0.8642 0.4207 0.9188; H 0.4849 0.4958 0.8132; H 0.4934 0.4042 0.7548; H 0.4891 0.5067 0.7115; H 0.7087 0.5950 0.8670; H 0.7174 0.5981 0.7657; H 0.8676 0.5628 0.8536; H 0.6285 0.2371 0.4624; H 0.7584 0.3055 0.4490; H 0.6256 0.3486 0.4828; H 0.9636 0.2117 0.6528; H 0.9516 0.2219 0.5471; H 0.8339 0.1514 0.5703; H 0.2394 0.3873 0.6830; H 0.1230 0.4521 0.6004; H 0.0776 0.3441 0.6085; H 0.0447 0.5223 0.7791; H 0.0928 0.5558 0.6944; H 0.2195 0.4990 0.7801; H 0.4719 0.0805 0.5760; H 0.5409 0.1288 0.5070; H 0.6592 0.0805 0.6005; H 0.7037 0.1573 0.7737; H 0.5182 0.1703 0.7535; H 0.6348 0.2593 0.7797; H 0.4140 0.3426 0.6157; H 0.3151 0.2464 0.5971; H 0.3694 0.2898 0.5188; H 0.2981 0.2433 0.7888; H 0.3798 0.2552 0.8990; H 0.3788 0.3410 0.8329; H 0.2618 0.4518 0.9282; H 0.2167 0.3760 0.9895; H 0.0820 0.4430 0.9212; H 0.9319 0.2587 0.8616; H 0.0947 0.2102 0.9287; H 0.0200 0.1846 0.8203"}, "gas": {"Nb(C5H15N2Si)2(NtBu)(NMe2)": {"search": "The learned potential OrbMol-v2 relaxed 40 shaken starts, with any groups turned, and no other isomer tried. DFT relaxed the shape that it has in the crystal's start, and the potential's lowest. They ended within 0.3 kJ/mol.", "ligand_atoms_at_bonding_distance": "Nb has 6 N", "dipole_D": 3.02, "structure_Å": "Nb 0.549 -0.248 -0.069; Si -0.568 2.570 -1.935; Si -2.410 -1.540 1.566; N 0.978 0.829 1.303; N 2.410 -0.738 -0.783; N -0.334 0.893 -1.482; N -0.963 -1.482 0.600; N -0.267 -0.262 -2.341; N 0.090 -2.440 0.465; C 2.643 -1.944 -1.550; C 3.668 -0.176 -0.325; C 0.058 2.009 3.232; C 2.046 2.919 1.981; C 2.269 0.822 3.355; C 1.329 1.636 2.444; C 0.637 -0.101 -3.484; C -1.591 -0.754 -2.733; C -0.227 -3.540 -0.455; C 0.667 -2.940 1.723; C -1.766 2.763 -3.380; C -1.297 3.406 -0.426; C 1.070 3.385 -2.381; C -3.565 -2.926 1.012; C -2.104 -1.761 3.416; C -3.198 0.134 1.258; H 1.708 -2.325 -1.988; H 3.350 -1.759 -2.388; H 3.089 -2.759 -0.935; H 4.225 -0.878 0.337; H 4.337 0.051 -1.183; H 3.494 0.754 0.229; H -0.633 2.591 2.603; H 0.310 2.610 4.122; H -0.464 1.098 3.563; H 2.319 3.549 2.844; H 1.396 3.505 1.314; H 2.965 2.668 1.430; H 2.572 1.411 4.237; H 3.173 0.523 2.804; H 1.761 -0.090 3.706; H 0.246 0.629 -4.218; H 0.758 -1.072 -3.990; H 1.614 0.232 -3.108; H -2.193 -0.898 -1.826; H -1.477 -1.722 -3.248; H -2.107 -0.053 -3.416; H -0.987 -4.211 -0.014; H 0.684 -4.120 -0.664; H -0.618 -3.122 -1.391; H 0.840 -2.092 2.398; H 1.628 -3.431 1.506; H -0.006 -3.670 2.213; H -1.915 3.837 -3.584; H -1.402 2.303 -4.312; H -2.752 2.331 -3.148; H -2.314 3.035 -0.222; H -1.349 4.499 -0.564; H -0.680 3.200 0.461; H 1.794 3.254 -1.561; H 0.945 4.467 -2.556; H 1.512 2.948 -3.291; H -3.778 -2.863 -0.067; H -4.527 -2.868 1.549; H -3.138 -3.922 1.214; H -1.772 -2.780 3.668; H -3.036 -1.571 3.977; H -1.343 -1.055 3.784; H -2.527 0.943 1.586; H -4.148 0.230 1.809; H -3.406 0.288 0.187"}}}, "run_times": ["r²SCAN single point on a molecule, to choose its spin, in VASP (70 atoms): 51 s on 32 vCPUs (AMD EPYC).", "rev-vdW-DF2 relaxation of a crystal and its cell in VASP (280 atoms): 3,352 s on 32 vCPUs (Intel Xeon).", "single points on a crystal, up to r²SCAN+rVV10, in VASP (280 atoms): 743 s on 32 vCPUs (AMD EPYC).", "single points on a crystal, up to PBE0, in VASP (280 atoms): 2,994 s on 32 vCPUs (AMD EPYC).", "rev-vdW-DF2 single point on a molecule in its crystal's shape, in VASP (70 atoms): 143 s on 32 vCPUs (Intel Xeon).", "a search of a molecule's shapes, with the learned potential OrbMol-v2 (70 atoms): 263 s on 8 vCPUs (AMD EPYC).", "rev-vdW-DF2 relaxation of a molecule in VASP, 2 runs (70 atoms): 676 to 1,314 s each on 32 vCPUs (AMD EPYC).", "single points on a molecule, up to r²SCAN+rVV10, in VASP (70 atoms): 517 s on 32 vCPUs (AMD EPYC).", "single points on a molecule, up to PBE0, in VASP (70 atoms): 306 s on 32 vCPUs (AMD EPYC)."]}